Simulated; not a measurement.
{"formula": "Co2MnO6", "space_group": "Cmce", "property": "orbital make-up of the electronic states", "method": {"name": "r²SCAN+U+rVV10 (U = 2.3 eV on Co and 1.7 eV on Mn), with Löwdin's projections of the states", "program": "our DFT code", "known_error": "In our tests on eleven compounds of Cr to Ni, VASP's U, which acts on other orbitals than our DFT code's, gave the d states 1 to 9 points more of the valence edge, in one made the lowest empty state another band's, and moved the d states' centre up by up to 0.4 eV and the anion's p down by up to 0.6 in the five where those were compared, while another choice of orbitals often changes a share by 10 to 60% of itself."}, "notes": ["Our DFT code projects the states on free atoms' orbitals, made orthogonal by Löwdin's method, and our own script averages over energy, so counts and shares are approximate.", "A shell's centre is the mean energy of the middle 80% of its filled states, over all its element's atoms, and its marks are the means around their 10% and 90% points. Its count includes its share of the bonds, so a formally empty shell has one too.", "What a shell has below the lowest energy that is counted, as in the 2s bands of N, O and F, is left out, so its count can be short.", "Energies are from the valence-band top, and states are counted down to −12 eV. A shell may have gaps between its marks, so its centre is a mean and needn't be a level. Weight in a distant band can pull a mark far out, and the centre too.", "The U lowers the filled states of the shell that it acts on and raises the empty ones, so these figures depend on its size.", "The shares of the highest filled and the lowest empty state are means over any states that are degenerate with them. Those within 0.3 eV can differ, since a flatter band nearby can outweigh that state.", "The rest of the states lies in shells that aren't named, such as most elements' outer s, or in no orbital, as between the atoms. Most metals' empty p shells aren't projected on, so their neighbours' counts and shares take in part of that weight.", "The remaining notes are on the crystal's structure and ground state.", "In our tests on oxides, the gap in r²SCAN with a U missed measured ones by 0.5 eV on average, and was about as often too wide as too narrow.", "r²SCAN+U+rVV10 can choose the wrong magnetic order, or give one to a crystal that really has none."], "caution": "The crystal's structure or ground state is in some doubt; see the notes after the results.", "structure": {"cell": {"a": 8.486, "b": 4.877, "c": 8.888}, "sites": [["Co", "8d", 0.3334, 0, 0], ["Mn", "4a", 0, 0, 0], ["O", "8f", 0, 0.1626, 0.3943], ["O", "16g", 0.1683, 0.1682, 0.1053]], "relaxed_in": "r²SCAN+U+rVV10 (U = 2.3 eV on Co and 1.7 eV on Mn)", "starting_structure": "a calculated one from the Materials Project"}, "values": {"filled_shells": {"Co 3d": {"electrons_per_atom": 6.9, "centre_eV": -3.64, "lower_mark_eV": -6.0, "upper_mark_eV": -1.0}, "Mn 3d": {"electrons_per_atom": 4.8, "centre_eV": -3.86, "lower_mark_eV": -6.2, "upper_mark_eV": -1.4}, "O 2p": {"electrons_per_atom": 4.8, "centre_eV": -3.04, "lower_mark_eV": -5.8, "upper_mark_eV": -0.7}}, "shares_within_0.3_eV_of_the_valence_band_top_percent": {"O 2p": 85, "Co 3d": 12, "Mn 3d": 2, "the rest": 1}, "shares_within_0.3_eV_of_the_conduction_band_bottom_percent": {"Co 3d": 68, "O 2p": 21, "Mn 3d": 7, "the rest": 3}, "shares_of_the_highest_filled_state_percent": {"O 2p": 95, "Co 3d": 4, "Mn 3d": 1, "the rest": 1}, "shares_of_the_lowest_empty_state_percent": {"Co 3d": 61, "O 2p": 23, "Mn 3d": 11, "the rest": 5}, "other_spins_edge_below_the_valence_band_top_eV": 0.09, "other_spins_edge_above_the_conduction_band_bottom_eV": 0.22, "top_and_bottom_have_opposite_spins": false}, "ground_state": {"method": "r²SCAN+U+rVV10", "program": "our DFT code", "energy_above_hull_meV_per_atom": 168, "magnetic_order": "ferrimagnetic", "kind_of_order_is_decided_in_this_method": false}, "notes_on_the_results": {"notes": ["The remaining notes are on the crystal's structure and ground state.", "The magnetic order is undecided, since the lowest states are too close to rank with confidence.", "The gap depends on the order: in r²SCAN+U+rVV10 and on the same k-points, another state, with opposed spins and no net moment, has a gap that is 0.06 eV wider.", "The electrons with a U may settle in several states, and this is the lowest that a search found in this cell."]}, "run_times": {"this_property": ["Our DFT code, r²SCAN+U+rVV10 single point with density of states (18 atoms, 108 k-points, 1,183-point k-mesh for the density of states, spin-polarised): 2.7 min on 16 vCPUs (Intel Xeon)."]}}